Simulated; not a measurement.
{"formula": "C10H14Cu2I2N4Se2", "space_group": "P2_1/c", "property": "point defect", "of": {"defect": "Cu vacancy"}, "method": {"name": "HSE06 supercell at one k-point, with the atoms held where r²SCAN+rVV10 left them after a search in PBEsol, and corrected for its size", "program": "VASP 6.6.1, with our DFT code for the band gap and the permittivities, and pydefect 0.10.1 for the correction"}, "notes": ["Charges from +3 to −1 were calculated, in a supercell of 136 atoms whose images lie 11.1 Å apart. There, at one mean-value k-point, away from Γ, VASP relaxed eight defect structures with PBEsol, and then, with r²SCAN+rVV10, the best at each charge that the defect held. A relaxation stops, often at its first step in the second functional, once it is predicted to gain under 4 meV more in the first or 8 meV in the second, and that gain is counted. One that runs out of steps may have up to 50 meV left. The size correction (after Kumagai and Oba) uses a static permittivity of 4.5 to 5.1 by axis.", "The remaining notes are on the crystal's structure and ground state.", "r²SCAN binds monovalent Cu in halides too weakly against divalent Cu and the metal, by 0.3 to 0.5 eV for each Cu atom in our tests against measurement. So it makes the real CuCl, CuBr and CuI unstable, and halides with less Cu too stable.", "r²SCAN+rVV10 puts Cu's and Ag's filled d levels too high, so such a compound's gap is typically 0.6 to 1.1 eV too narrow, and can close."], "caution": "Some of these results are doubtful; see the notes after them.", "values": {"host_band_gap_eV": 3.55, "stable_charges": [0, -1], "further_charges_may_be_stable": true, "transition_levels": [{"charges": "0/-1", "above_valence_band_eV": null, "below_conduction_band_eV": null}]}, "structure": {"cell": {"a": 9.788, "b": 10.547, "c": 7.909, "beta": 102.94}, "sites": [["Cu", "4e", 0.0642, 0.1213, 0.0348], ["C", "4e", 0.0485, 0.5316, 0.9493], ["C", "4e", 0.2384, 0.1262, 0.4576], ["C", "4e", 0.295, 0.5443, 0.1259], ["C", "4e", 0.4098, 0.0313, 0.6495], ["C", "4e", 0.4634, 0.2432, 0.5334], ["N", "4e", 0.1905, 0.0152, 0.5072], ["N", "4e", 0.3733, 0.1358, 0.5443], ["H", "4e", 0.0135, 0.5117, 0.8108], ["H", "4e", 0.0518, 0.634, 0.9702], ["H", "4e", 0.2768, 0.634, 0.182], ["H", "4e", 0.4188, 0.171, 0.0765], ["H", "4e", 0.4331, 0.7234, 0.8864], ["H", "4e", 0.4719, 0.243, 0.8996], ["H", "4e", 0.5136, 0.0214, 0.7307], ["Se", "4e", 0.1381, 0.2454, 0.3057], ["I", "4e", 0.209, 0.591, 0.5619]], "relaxed_in": "r²SCAN+rVV10", "starting_structure": "a measured one from the Crystallography Open Database"}, "ground_state": {"method": "r²SCAN+rVV10", "program": "our DFT code", "energy_above_hull_meV_per_atom": 210, "magnetic_order": "none"}, "notes_on_the_results": {"notes": ["VASP then ran HSE06 on two of the defect's structures and on the perfect cell, with the atoms held. Those are the states that were stable in r²SCAN or might become so, and the hybrid hasn't tested any other charge. The valence-band top is the perfect cell's highest level, moved by r²SCAN's step from its k-point to the true top, and the gap of 3.5 eV is HSE06's by our DFT code. These values leave out spin–orbit coupling, which narrows the ground state's gap by 0.08 eV.", "As the Fermi level rises through the gap, the defect's charge goes from 0 to −1. (0/−1) isn't settled: at a charge of 0, no state was found that holds its hole, but with a calculated band mass of 4.5 free-electron masses that would be bound too tightly for a hydrogen-like model. It isn't known whether the defect can turn positive.", "Counting from the valence-band top, the study from r²SCAN+rVV10's energies, in the same gap, has (0/−1) not settled.", "At a charge of −1, its 2 nearest Se (at first 2.48 to 2.52 Å away) move about 0.1 Å outwards, its 2 nearest I (at first 2.63 Å away) move about 0.1 Å outwards, its 3 nearest H (at first 2.73 to 2.91 Å away) move about 0.05 Å inwards, and its nearest Cu (at first 2.85 Å away) moves by under 0.05 Å on average.", "In HSE06 some of the charge is in a band at a charge of 0, so that state is left out.", "These further numbers aren't settled. A state at a charge of 0 isn't counted, since some of the charge is in a band. If it is counted, then by HSE06's own states, at 0 and −1, (0/−1) lies 0.45 eV above the valence-band top. The energy of so spread a hole depends on the cell. At its one k-point, the perfect crystal's highest filled level lies 0.00 eV below the valence-band top, and the hole gains up to 0.08 eV by exchange with itself.", "HSE06 often makes so wide a gap too narrow, by a few tenths of an eV or, in the widest, by over 2 eV, so levels may lie further from one edge or both than is given, and one just inside the true gap may be missed."], "on_the_method": {"known_error": "This sort of defect wasn't checked systematically, but donors' levels deeper than 0.1 eV were 0.3 eV from measured ones on average, and anion vacancies' 0.5 eV."}}, "run_times": {"this_property": ["Our DFT code, r²SCAN single point, 2 runs (68 atoms): 11 s (12 k-points) and 23 s (48 k-points) on 16 vCPUs (AMD EPYC).", "Our DFT code, r²SCAN single point with band energies, 4 runs (68 atoms): from 15 s (12 k-points, bands at 17 k-points) to 41 s (12 k-points, bands at 63 k-points) on 16 vCPUs (AMD EPYC), summing to 98 s.", "Our DFT code, HSE06 single point with band energies (68 atoms, 12 k-points, bands at 2 k-points): 5.5 min on 32 vCPUs (AMD EPYC).", "Our DFT code, r²SCAN DFPT Γ-point phonons, permittivity and Born charges with their ground state (68 atoms, 24 k-points, further k-points of its own for the field's response): 7.0 min on 16 vCPUs (AMD EPYC).", "pydefect, finite-size charge corrections, 8 runs: 2 to 3 s each on 4 vCPUs (AMD EPYC), summing to 20 s.", "Its runs, timed or not, include those on the perfect crystal, and the semilocal search for the defect's structures."]}}